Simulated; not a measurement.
{"formula": "ScAuZn11", "space_group": "C2/m", "property": "optical response and colour of a metal", "method": {"name": "r²SCAN", "program": "dft", "known_error": "In our tests on 21 metals, its reflectance near 633 nm missed the measured one by 4 percentage points in the median, but by 19 to 28 in copper, TiN and AuAl₂, and in an earlier test by 38 in VN."}, "notes": ["The spectrum is that of independent particles, without local fields or spin–orbit coupling. The free electrons' damping isn't calculated, but taken as 0.1 eV. The transitions between bands are smeared by 0.1 eV, and their lifetimes, which would smooth peaks and dips, are left out.", "A reflectance is a flat surface's at normal incidence, and the colour is that of its mirror reflection in daylight. They and ε are means over polarisations. The film is free-standing and has that mean ε, and the sunlight is AM1.5G. The sphere is far smaller than the wavelength, and a value for a range is a mean over photon energy. The dip is the lowest clear local minimum from 390 to 750 nm, and its place is only rough.", "The lowest plasmon is taken as the first energy at which ε₁ rises through zero with an ε₂ under 2, or under 5 if that zero is sharp. The strongest peak of energy loss can lie far higher. Over 8 eV ε₁ often grazes zero, so the plasmon can be many eV wide, and another zero could have counted. Its energy hasn't been tested against measurement."], "values": {"unscreened_plasma_energy_of_free_electrons_eV": 5.64, "least_unscreened_plasma_energy_over_polarisations_eV": 5.03, "polarisation_of_plasmon_and_onset": "in the direction in which the crystal conducts best", "lowest_plasmon_eV": 12.3, "interband_onset_eV": null, "reflectance_percent": {"450 nm": 64, "550 nm": 58, "633 nm": 62, "650 nm": 63}, "permittivity_at_633_nm": {"ε1": -6.0, "ε2": 24}, "dip_in_reflectance": {"wavelength_nm": 540, "reflectance_percent": 58}, "interband_ε2": {"0.5 eV": 90, "0.75 eV": 56, "1 eV": 42, "1.25 eV": 30, "1.5 eV": 28, "2 eV": 23, "3 eV": 22, "5 eV": 4.2}, "plasmonic_quality_−ε1/ε2_at_633_nm": 0.25, "colour_CIELAB": {"L*": 82, "a*": 3, "b*": -4, "C*": 5}, "sunlight_absorbed_by_an_opaque_piece_percent": 32, "daylight_through_a_10_nm_film_percent": 17, "width_of_hyperbolic_range_eV": 0.0, "absorption_of_a_small_sphere_in_water_um2_per_um3": {"400 to 700 nm": 10, "700 to 1350 nm": 3.9}, "mean_interband_ε2_from_800_to_2500_nm": 45}, "structure": {"cell": {"a": 5.124, "b": 12.388, "c": 6.695, "beta": 112.41}, "sites": [["Sc", "2a", 0, 0, 0], ["Au", "2c", 0, 0, 0.5], ["Zn", "2d", 0, 0.5, 0.5], ["Zn", "4e", 0.25, 0.25, 0], ["Zn", "8j", 0.0958, 0.3924, 0.2091], ["Zn", "8j", 0.1812, 0.1778, 0.3497]], "relaxed_in": "r²SCAN", "starting_structure": "a calculated one from the Alexandria database"}, "ground_state": {"method": "r²SCAN", "program": "dft", "energy_above_hull_meV_per_atom": 23, "magnetic_order": "none"}, "notes_on_the_results": {"notes": ["The free electrons' plasma energy is 5.64 eV (6.5 at 7° from a, 5.2 nearly perpendicular to the ab plane and 5.0 along b). The plasmon is given for light polarised in the direction in which the crystal conducts best. With the transitions between bands, the lowest plasmon lies at 12.30 eV, where that polarisation's ε₁ rises through zero and ε₂, with the free electrons' part, is 0.96.", "For light polarised in the direction in which the crystal conducts best, the ε₂ of the transitions between bands is already over 1 at 0.3 eV, the lowest energy that is looked at, so no onset is given. A clear window, in which it stays under 1 just above the plasmon, is looked for only where the plasmon lies under 5 eV.", "At 633 nm, depending on the polarisation, the reflectance runs from 60 to 63%, a contrast of 3 points.", "The absorption of a small sphere of it in water has no strong, clear peak between 0.5 and 5 eV, but rises to 71 μm² per μm³ by 5 eV. The sphere's plasmon needs ε₁ near −3.5 and a small ε₂."]}, "run_times": {"this_property": ["r²SCAN single point with independent-particle optics (13 atoms, 375 k-points, 149 bands, k·p interpolation between the k-points): 64 s on 16 vCPUs (AMD EPYC)."]}}